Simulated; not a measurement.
{"material": "amorphous Al₂Zn₂O₅ on GaN", "family": "amorphous insulators on GaN and silicon carbide", "design": {"channel": "GaN", "host": "Zn", "guest": "Al", "share": 0.5, "nitrogen": 0}, "what": "band alignment of amorphous Al₂Zn₂O₅ on GaN(0001)", "method": "The line-up is the mean of 10 stacks in r²SCAN, and the insulator's edges are the median of 6 vibrating cells in dielectric-dependent PBE0. All were quenched with the learned potential PET-MAD. The channel's edges are HSE06's, with spin–orbit coupling. The code is our DFT code, but for the channel's lattice and spin–orbit shift and the permittivity, which are VASP's. The interfaces are abrupt, with no interlayer. A stack has a gap if r²SCAN gives it over 0.3 eV at its one k-point. The others are averaged in, and the barriers are unsound if they are the majority. The optical permittivity is from r²SCAN in VASP.", "check_against_measurements": {"summary": "Barriers for holes were compared with 18 photoemission values from three groups, mostly of simple oxides on GaN. A change of insulator within one group's values was 0.63 eV off, against 1.03 eV for predicting no change, but among the metal oxides alone it was hardly better than predicting no change. Barriers for electrons failed the same check (1.6 eV off, no better than no change), and oxynitrides, the interface's own dipole and the other properties are unchecked.", "properties": {"barrier for holes": {"bar": "missed, with an error in a change of 0.63 eV, where 0.5 was allowed and predicting no change gives 1.03", "least_change_taken_as_resolved": "0.65 eV"}}, "failed": {"barrier for electrons": "an error in a change of 1.63 eV, against a bar of 0.50 and 1.60 for predicting no change"}}, "known_limit": "Against 12 measured cases on GaN and SiC, ten of this method's conduction edges were within about 0.8 eV, as often high as low. MgO's was about 3 eV too low, and that of an oxide of Al and Ti 1.5 eV too high. So a change in the barrier for electrons between insulators was no better than predicting none.", "caveats": ["By our own rule, a cell is partly crystallised if its cations' strongest Bragg peak is over half a perfect crystal's. Glassy ones have 0.15 to 0.4 of it, and some lie between.", "The hybrid's gaps of these glasses can miss those of real films by about 2 eV either way. Silica's is 9.9 eV against a measured 8.9 (Afanas'ev and Stesmans, 2000), and MgO's barriers on GaN are 2.3 eV for holes and 0.1 for electrons, against a measured 1.2 and 2.8 (Supardan and colleagues, 2019)."], "against_photoemission": "This very pair wasn't compared. In the check's Al₂O₃ on GaN, the insulator's conduction edge over the channel's valence edge is 0.13 eV above the median of 3 series of measurements (whose values span 0.8 eV), and the barrier for holes is within 0.1 eV of the median of 2 series of measurements (whose values span 0.8 eV). In the check's Al₀.₆₄Ti₀.₃₆O₁.₆₈ on GaN, the insulator's conduction edge over the channel's valence edge is 1.55 eV above one group's measured value, and the barrier for holes is 0.66 eV above one group's measured value. In the check's ZnO on GaN, the barrier for holes is 0.71 eV below one group's measured value. This design may miss by another amount.", "percent_of_stacks_with_a_gap": 100.0, "channel_gap_ev": 3.154, "values": {"electron_barrier_ev": 0.974, "hole_barrier_ev": 1.171, "insulator_gap_ev": 5.299, "density_g_cm3": 3.774, "optical_permittivity": 2.977}, "standard_errors_of_sampling": {"electron_barrier_ev": 0.157, "hole_barrier_ev": 0.165, "insulator_gap_ev": 0.1, "density_g_cm3": 0.022, "optical_permittivity": 0.02}, "partly_crystallised_but_counted_with_the_rest": {"stacks": "0 of 10", "cells_of_the_glass": "0 of 6"}, "definitions": "The barrier for holes is the channel's valence edge less the insulator's, and that for electrons is the insulator's conduction edge less the channel's. By our own rule, the glass's valence edge passes over one filled level for every 20 anions, which in oxides usually puts it 0.2 to 0.7 eV under the highest, and with nitrogen can put it further. Its conduction edge passes over up to as many empty levels that are spread over fewer than ten atoms.", "run_times": ["r²SCAN and HSE06 on the channel's crystal in our DFT code (4 atoms): 11 s on 16 vCPUs (Intel Xeon).", "melt, quench and vibrations of the glass with PET-MAD, 6 runs (135 atoms): 1,698 to 4,208 s each on 4 vCPUs (AMD EPYC, Intel Xeon).", "r²SCAN relaxation of the glass in our DFT code, 6 runs (135 atoms): 118 to 865 s each on 16 vCPUs (AMD EPYC, Intel Xeon).", "levels of the glass in our DFT code, once with HSE06 and twice with dielectric-dependent PBE0, 6 runs (135 atoms): 339 to 530 s each on 16 vCPUs (AMD EPYC).", "melt and quench of the insulator on the channel with PET-MAD, 10 runs (312 atoms): 685 to 1,460 s each on 16 vCPUs (AMD EPYC, Intel Xeon).", "r²SCAN relaxation of the stack in our DFT code, 10 runs (402 atoms): 312 to 568 s each on 16 vCPUs (AMD EPYC, Intel Xeon)."]}